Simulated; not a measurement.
{"formula": "RbTlRe2O8", "space_group": "P-3m1", "property": "spin–orbit splittings at the band edges", "method": {"name": "r²SCAN with spin–orbit coupling", "program": "dft", "known_error": "In our tests on 11 semiconductors with no atom heavier than tellurium, r²SCAN's split-off energies were typically 5% under the measured ones (in Carrier and Wei, arXiv:cond-mat/0403409), while its gaps are usually too narrow, and its spin splittings have had only one test against measurement (Sakano et al., arXiv:1205.3005)."}, "notes": ["The bands, and so the gap, were made self-consistent with spin–orbit coupling, with no atom moved.", "The crystal has an inversion, which with time reversal keeps every level twofold, so no band's spins are split.", "The remaining notes are on the crystal's structure and ground state.", "The gap in r²SCAN+rVV10 is typically 20 to 30% too narrow, by our tests."], "caution": "The crystal's structure or ground state is in some doubt; see the notes after the results.", "values": {"r²SCAN_gap_without_the_coupling_eV": 4.02, "r²SCAN_gap_with_the_coupling_eV": 3.94, "valence_top_at": "K", "conduction_bottom_at": "L", "valence_spin_splitting_meV": 0, "valence_spin_splitting_coefficient_α_eV_Å": 0, "conduction_spin_splitting_meV": 0, "conduction_spin_splitting_coefficient_α_eV_Å": 0}, "structure": {"cell": {"a": 6.094, "c": 8.482}, "sites": [["Rb", "1a", 0, 0, 0], ["Tl", "1b", 0, 0, 0.5], ["Re", "2d", "1/3", "2/3", 0.1911], ["O", "2d", "1/3", "2/3", 0.9874], ["O", "6i", 0.1786, 0.8214, 0.2585]], "relaxed_in": "r²SCAN+rVV10", "starting_structure": "a calculated one from the Alexandria database"}, "ground_state": {"method": "r²SCAN+rVV10", "program": "dft", "energy_above_hull_meV_per_atom": 76, "magnetic_order": "none"}, "notes_on_the_results": {"notes": ["Without the coupling, neither edge is a threefold level that lies clear of the other bands, so no split-off energy is given.", "The remaining notes are on the crystal's structure and ground state.", "The crystal lies 76 meV per atom above another structure of this formula, one from our own calculations in space group I-4."]}, "run_times": {"this_property": ["r²SCAN single point, 2 runs (12 atoms): 8 s (36 k-points) and 16 s (144 k-points) on 4 vCPUs (Intel Xeon).", "r²SCAN single point with band energies, 3 runs (12 atoms, 36 k-points): from 13 s (bands at 24 k-points) to 20 s (bands at 47 k-points) on 4 vCPUs (Intel Xeon), summing to 47 s.", "r²SCAN+SOC single point with band energies (12 atoms, 36 k-points, with a search for the band edges over many further k-points): 14 s on 16 vCPUs (Intel Xeon).", "Together these used 8.5 vCPU-minutes."]}}